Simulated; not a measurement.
{"formula": "CaLaPt5Ge2", "space_group": "P4/mmm", "property": "relaxed structure and formation energy", "method": {"name": "r²SCAN", "program": "our DFT code", "known_error": "On alloys and other crystals with few anions or none in our tests, it missed measured formation enthalpies by 0.05 eV per atom and volumes by 1.5% on average. Its competing phases and elements may have used any of our builds. Put on one zero, their energies agreed within 0.13 meV per atom in nine of ten, but about one magnetic run in fifty ended in another state."}, "notes": ["A learned potential took the relaxation's first steps, and DFT finished it. No distortion of lower symmetry was looked for, except any that an order of spins or orbitals brings, so the crystal may be unstable against one.", "The values with spin–orbit coupling rest on a further run, with no atom moved. All the others leave it out. In our tests on six compounds, our DFT code and VASP differed by 0.01 eV per atom on average in the coupling's effect on the formation energy.", "The hull is built from a list of measured and predicted phases of these elements, in the same method. Most of those were relaxed by a learned potential and then loosely by DFT, which in a few left the potential's cell as it was.", "In our tests the cohesive energies of 22 transition metals missed by 0.4 eV per atom on average, and a compound carries its elements' errors in proportion.", "The states at the Fermi level are averaged over about 0.1 eV.", "A label such as Pt1 counts that element's sites, in the structure's order.", "The formation energy is relative to fcc Ca, double hcp La, fcc Pt and diamond Ge.", "Our list of phases has no other structure of this formula, so none was compared."], "values": {"formation_energy_eV_per_atom": -0.889, "energy_above_hull_meV_per_atom": 86, "cohesive_energy_eV_per_atom": 5.58, "band_gap_eV": 0.0, "states_at_fermi_level_per_eV_per_atom": 0.37, "unenhanced_sommerfeld_coefficient_mJ_per_K2_per_mol_of_atoms": 0.86, "density_g_per_cm3": 12.8, "volume_Å3_per_atom": 18.73, "magnetic_order": "none", "formation_energy_with_spin_orbit_eV_per_atom": -0.846, "band_gap_with_spin_orbit_eV": 0.0, "states_at_fermi_level_with_spin_orbit_per_eV_per_atom": 0.37, "dimensions_of_bonding": 3, "is_polar": false, "nearest_neighbours_Å": {"Pt–Ge": 2.46, "La–Pt": 3.02, "Pt–Pt": 3.02, "Ca–Pt": 3.26}, "neighbours": {"Ca": "8 Pt at 3.26 Å and 8 Ge at 3.28 Å", "La": "12 Pt (8 at 3.02 and 4 at 3.03 Å) [cuboctahedron]", "Pt1": "8 Pt at 3.02 Å and 4 La at 3.03 Å", "Pt2": "2 Ge at 2.46 Å (121° apart), 2 La at 3.02 Å, 6 Pt (2 at 3.02 and 4 at 3.03 Å) and 2 Ca at 3.26 Å", "Ge": "4 Pt at 2.46 Å, 1 Ge at 2.49 Å and 4 Ca at 3.28 Å"}, "lowest_mixture_of_other_formulas": [{"formula": "LaPt2Ge2", "space_group": "P2_1/c", "share_of_atoms": 0.397, "formation_energy_eV_per_atom": -1.045, "structure_is_from": "the Materials Project"}, {"formula": "CaPt3Ge", "space_group": "P4mm", "share_of_atoms": 0.238, "formation_energy_eV_per_atom": -0.838, "structure_is_from": "our own calculations"}, {"formula": "CaPt2", "space_group": "Fd-3m", "share_of_atoms": 0.191, "formation_energy_eV_per_atom": -1.024, "structure_is_from": "the Materials Project"}, {"formula": "La2Pt8Ge", "space_group": "Amm2", "share_of_atoms": 0.175, "formation_energy_eV_per_atom": -0.949, "structure_is_from": "OQMD"}], "energy_above_that_mixture_meV_per_atom": 86}, "structure": {"cell": {"a": 4.287, "c": 9.173}, "sites": [["Ca", "1a", 0, 0, 0], ["La", "1b", 0, 0, 0.5], ["Pt", "1d", 0.5, 0.5, 0.5], ["Pt", "4i", 0, 0.5, 0.2674], ["Ge", "2h", 0.5, 0.5, 0.1355]], "relaxed_in": "r²SCAN", "before_relaxation": {"source": "a calculated one from the Alexandria database", "space_group": "P4/mmm", "cell": {"a": 4.315, "c": 9.24}, "sites": [["Ca", "1a", 0, 0, 0], ["La", "1b", 0, 0, 0.5], ["Pt", "1d", 0.5, 0.5, 0.5], ["Pt", "4i", 0, 0.5, 0.2684], ["Ge", "2h", 0.5, 0.5, 0.1352]]}}, "notes_on_the_results": {"notes": ["No lower state came from starting with parallel spins."]}, "run_times": {"relaxation_and_ground_state": ["The learned potential PET-MAD, first guess at the structure, which DFT may not use (9 atoms): 15 s on 4 vCPUs (Intel Xeon).", "Our DFT code, r²SCAN single point, 5 runs (9 atoms): from 8 s (192 k-points, light settings) to 20 s (512 k-points) on 4 vCPUs (AMD EPYC), summing to 64 s.", "Our DFT code, r²SCAN relaxation (9 atoms, 216 k-points, 5 steps): 20 s on 4 vCPUs (AMD EPYC).", "Our DFT code, r²SCAN single point with band energies (9 atoms, 294 k-points, bands at 144 k-points): 11 s on 16 vCPUs (AMD EPYC).", "Our DFT code, r²SCAN single point with density of states (9 atoms, 128 k-points, 1,024-point k-mesh for the density of states): 22 s on 4 vCPUs (AMD EPYC).", "Our DFT code, r²SCAN+SOC single point with density of states (9 atoms, 128 k-points, 1,024-point k-mesh for the density of states): 14 s on 16 vCPUs (AMD EPYC).", "Together these used 15 vCPU-minutes."]}}